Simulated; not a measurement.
{"material": "amorphous La₀.₇Nb₀.₃O₁.₈ on monolayer MoS₂", "family": "amorphous insulators on monolayer channels", "design": {"channel": "MoS2", "host": "La", "guest": "Nb", "share": 0.3, "nitrogen": 0}, "what": "one periodic stack of amorphous La₀.₇Nb₀.₃O₁.₈ and monolayer MoS₂, with two interfaces", "formula": "La25Mo12Nb11H8O69S24", "method": "A stack is periodic, with one perfect trigonal prismatic sheet of 12 formula units between the two faces of a film of the insulator. The film was melted and quenched alone by the learned potential PET-MAD, with every mass set to 25 u, and four hydrogens on each face, which extra anions balance (two H₂O in an oxide). Restraints kept it within 21 Å, the anions apart, and each hydrogen on an anion near its face. That potential, with D3's dispersion, laid the sheet on the film and set the stack's height. Then r²SCAN+rVV10 relaxed its atoms for up to about eight steps at Γ, and r²SCAN at one other k-point lined up the sheet and the film's middle by the potentials at their atoms. The insulator's edges are medians over 6 cells of the glass alone, which PET-MAD quenched and r²SCAN relaxed. They are from PBE0 with 1/ε∞ of exact exchange, in one snapshot of PET-MAD's zero-point and 300 K vibrations. The sheet is cut from the 2H crystal, as r²SCAN+rVV10 relaxes that. Its edges are the free sheet's in HSE06, each moved as spin–orbit coupling moves r²SCAN's. The code is our DFT code, but for the crystal, the spin–orbit shifts and the glass's ε∞, which are VASP's.", "check_against_measurements": {"summary": "This method failed its check, against 20 barriers for holes by photoemission on MoS₂ and WS₂ of one or more layers. A change of insulator was 1.31 eV off (root mean square), where 0.5 was allowed and predicting no change gives 1.28. The values were 1.0 eV off, and the worst, one each of TiO₂ and ZnO, 2.5 eV. Three changes of channel on silica were 0.95 eV off, against 0.57. Six conduction edges by internal photoemission were from 0.4 eV too low to 1.4 eV too high. These figures are from before hydrogen was tethered to the anions in the melt. The channel's gap, which the barrier for electrons subtracts, is unchecked, as are the density, the permittivity and the bonds.", "properties": {}}, "caveats": ["The barriers rest on the dipoles of the film's faces, which the potential and the assumed amount of hydrogen set, and the standard errors leave that out. The potential feels no long-range field, and nothing keeps a film unpolarised. So a stack's barriers are for the film's middle, between faces whose own can differ by 2 eV. An insulator that is grown on a sheet may meet it quite differently, and its screening of the sheet's gap isn't included.", "A stack has a gap if r²SCAN gives it over 0.3 eV at its one k-point. The others are averaged in, and the mean is unsound if they are the majority.", "By our own rule, a cell is partly crystallised if its cations' strongest Bragg peak is over half a perfect crystal's. Glassy ones have 0.15 to 0.4 of it, and some lie between.", "The hybrid's gaps of these glasses can miss those of real films by about 2 eV either way. Silica's is 9.9 eV against a measured 8.9 (Afanas'ev and Stesmans, 2000).", "The quick quench leaves defects in some films, such as molecules of water, or silicon with under four anions."], "this_stack": {"electron_barrier_ev": 3.029, "hole_barrier_ev": 0.261, "r2scan_gap_at_one_k_point_ev": 1.439}, "mean_of_all_stacks": {"electron_barrier_ev": 3.017, "hole_barrier_ev": 0.274, "percent_with_a_gap": 100.0}, "partly_crystallised": false, "strongest_bragg_peak_of_the_cations": 0.365, "closest_pair_across_without_hydrogen": {"atoms": "S–O", "angstrom": 2.97}, "hydrogens_on_no_anion": 0, "oxygens_with_two_or_more_hydrogens": 0, "quench_ps": 15.0, "structure_from_learned_potential": {"lattice_angstrom": [[11.0, 0.0, 0.0], [-5.5, 9.526, 0.0], [0.0, 0.0, 23.872]], "sites_fractional": [["Mo", 0.1505, 0.6383, 0.062], ["S", 0.8147, 0.3024, 0.998], ["S", 0.8185, 0.3088, 0.1283], ["Mo", 0.3161, 0.9706, 0.0638], ["S", 0.9834, 0.6387, 0.9965], ["S", 0.9808, 0.6366, 0.1246], ["Mo", 0.1485, 0.1382, 0.062], ["S", 0.8153, 0.8066, 0.9969], ["S", 0.8158, 0.8042, 0.1276], ["Mo", 0.3159, 0.4733, 0.0618], ["S", 0.9813, 0.1381, 0.9974], ["S", 0.9821, 0.1398, 0.1272], ["Mo", 0.4811, 0.8032, 0.0645], ["S", 0.1492, 0.472, 0.9965], ["S", 0.15, 0.4726, 0.1273], ["Mo", 0.4845, 0.3066, 0.0615], ["S", 0.1516, 0.9726, 0.9973], ["S", 0.1485, 0.9725, 0.1279], ["Mo", 0.6489, 0.6383, 0.0621], ["S", 0.3156, 0.3054, 0.9966], ["S", 0.3166, 0.307, 0.1257], ["Mo", 0.8154, 0.9715, 0.0633], ["S", 0.4827, 0.6394, 0.9976], ["S", 0.4823, 0.636, 0.1281], ["Mo", 0.6515, 0.1397, 0.0651], ["S", 0.3186, 0.8063, 0.9984], ["S", 0.3143, 0.8039, 0.1292], ["Mo", 0.8143, 0.4702, 0.0615], ["S", 0.486, 0.1366, 0.9997], ["S", 0.4826, 0.1402, 0.1284], ["Mo", 0.9823, 0.8057, 0.0617], ["S", 0.6495, 0.4728, 0.996], ["S", 0.6495, 0.4727, 0.127], ["Mo", 0.9828, 0.3064, 0.0624], ["S", 0.6456, 0.9712, 0.0008], ["S", 0.6496, 0.9713, 0.1297], ["O", 0.0774, 0.374, 0.7426], ["La", 0.9486, 0.5807, 0.3236], ["O", 0.811, 0.2253, 0.6688], ["O", 0.5734, 0.1996, 0.2794], ["O", 0.6651, 0.7388, 0.8132], ["Nb", 0.4289, 0.6428, 0.5898], ["La", 0.896, 0.9438, 0.835], ["O", 0.1395, 0.1924, 0.2452], ["O", 0.8512, 0.3417, 0.3089], ["Nb", 0.4759, 0.9573, 0.6121], ["La", 0.2921, 0.8876, 0.3649], ["O", 0.3432, 0.7144, 0.4068], ["O", 0.2454, 0.1487, 0.7386], ["O", 0.7748, 0.4892, 0.3983], ["Nb", 0.8672, 0.1339, 0.4667], ["O", 0.2367, 0.0087, 0.4375], ["O", 0.7028, 0.4422, 0.622], ["O", 0.0633, 0.6054, 0.8081], ["O", 0.5006, 0.2123, 0.6914], ["La", 0.0167, 0.1805, 0.6883], ["O", 0.0649, 0.7488, 0.2433], ["O", 0.129, 0.9852, 0.8306], ["La", 0.6614, 0.2431, 0.3737], ["O", 0.2713, 0.8596, 0.8767], ["O", 0.2617, 0.4869, 0.8474], ["O", 0.5542, 0.1459, 0.5887], ["O", 0.0424, 0.1885, 0.8443], ["O", 0.052, 0.8122, 0.3562], ["La", 0.192, 0.6147, 0.7275], ["O", 0.4886, 0.7813, 0.8797], ["La", 0.2615, 0.2304, 0.3903], ["O", 0.9261, 0.7347, 0.8528], ["O", 0.7582, 0.4025, 0.7361], ["O", 0.2986, 0.9572, 0.6518], ["La", 0.8076, 0.298, 0.573], ["O", 0.9613, 0.1414, 0.5807], ["O", 0.2133, 0.852, 0.7549], ["La", 0.5292, 0.836, 0.465], ["O", 0.0737, 0.1739, 0.4765], ["O", 0.8063, 0.9329, 0.4777], ["O", 0.4932, 0.4688, 0.8347], ["La", 0.1794, 0.4942, 0.4588], ["O", 0.743, 0.1605, 0.7843], ["O", 0.8143, 0.9539, 0.2821], ["O", 0.3664, 0.4659, 0.429], ["O", 0.4899, 0.2828, 0.4193], ["O", 0.0084, 0.5879, 0.6668], ["La", 0.9577, 0.2069, 0.3114], ["La", 0.6494, 0.8098, 0.7196], ["Nb", 0.3323, 0.0468, 0.7244], ["O", 0.5989, 0.6884, 0.6357], ["Nb", 0.1241, 0.8068, 0.8306], ["O", 0.8441, 0.6796, 0.4865], ["La", 0.5865, 0.5205, 0.4434], ["O", 0.3351, 0.6542, 0.525], ["O", 0.902, 0.7342, 0.6243], ["O", 0.2127, 0.6727, 0.3027], ["O", 0.5679, 0.6495, 0.5263], ["O", 0.1352, 0.3719, 0.3643], ["O", 0.7349, 0.333, 0.8673], ["O", 0.7993, 0.6888, 0.2934], ["O", 0.42, 0.6623, 0.7599], ["Nb", 0.4476, 0.6163, 0.8323], ["Nb", 0.6932, 0.7714, 0.3064], ["O", 0.8746, 0.9826, 0.7365], ["O", 0.9433, 0.3303, 0.4865], ["O", 0.3246, 0.2343, 0.5342], ["O", 0.3478, 0.9065, 0.5472], ["O", 0.3301, 0.4598, 0.6126], ["O", 0.2803, 0.0707, 0.3072], ["Nb", 0.1234, 0.1327, 0.5541], ["O", 0.3918, 0.1567, 0.8887], ["O", 0.5589, 0.9927, 0.6878], ["O", 0.3434, 0.7287, 0.6363], ["O", 0.58, 0.8844, 0.578], ["La", 0.2685, 0.2434, 0.8355], ["La", 0.4434, 0.3224, 0.6204], ["O", 0.473, 0.0887, 0.78], ["La", 0.4473, 0.1212, 0.492], ["O", 0.7058, 0.103, 0.5043], ["O", 0.0398, 0.5931, 0.4259], ["O", 0.5324, 0.6931, 0.266], ["La", 0.9764, 0.3492, 0.8307], ["O", 0.7453, 0.0224, 0.8821], ["La", 0.3499, 0.5669, 0.3337], ["La", 0.0407, 0.9383, 0.2772], ["O", 0.4052, 0.3865, 0.3164], ["O", 0.7094, 0.3732, 0.4998], ["O", 0.9819, 0.5532, 0.5426], ["La", 0.5388, 0.0563, 0.8653], ["Nb", 0.6751, 0.2025, 0.7217], ["La", 0.9975, 0.9025, 0.4331], ["La", 0.7802, 0.8097, 0.5648], ["La", 0.4001, 0.2543, 0.2502], ["O", 0.1893, 0.1674, 0.6292], ["Nb", 0.8819, 0.5326, 0.4733], ["La", 0.7328, 0.5408, 0.8155], ["O", 0.7626, 0.6465, 0.7262], ["O", 0.0555, 0.9424, 0.5441], ["O", 0.5022, 0.014, 0.4173], ["La", 0.1251, 0.7677, 0.589], ["Nb", 0.8293, 0.5735, 0.6714], ["O", 0.6214, 0.7294, 0.3815], ["O", 0.8099, 0.1329, 0.3945], ["O", 0.0295, 0.0574, 0.3609], ["H", 0.1168, 0.206, 0.2075], ["H", 0.666, 0.2389, 0.263], ["H", 0.0395, 0.716, 0.2053], ["H", 0.194, 0.7011, 0.2665], ["H", 0.5898, 0.8395, 0.8863], ["H", 0.3137, 0.0678, 0.9012], ["H", 0.7382, 0.3577, 0.9063], ["H", 0.781, 0.046, 0.9197]]}, "structure_after_r2scan": {"lattice_angstrom": [[11.0, 0.0, 0.0], [-5.5, 9.526, 0.0], [0.0, 0.0, 23.872]], "sites_fractional": [["Mo", 0.0987, 0.5686, 0.0645], ["S", 0.7633, 0.2323, 0.9996], ["S", 0.7674, 0.2364, 0.1305], ["Mo", 0.2645, 0.9, 0.0648], ["S", 0.9323, 0.5689, 0.9984], ["S", 0.9306, 0.5671, 0.129], ["Mo", 0.0989, 0.068, 0.0628], ["S", 0.7644, 0.7356, 0.999], ["S", 0.7648, 0.7336, 0.1305], ["Mo", 0.2657, 0.4025, 0.0633], ["S", 0.9301, 0.0664, 0.9989], ["S", 0.9333, 0.0687, 0.1294], ["Mo", 0.4306, 0.7338, 0.0661], ["S", 0.0978, 0.4021, 0.9982], ["S", 0.0995, 0.4016, 0.1295], ["Mo", 0.4332, 0.2344, 0.0628], ["S", 0.0991, 0.9001, 0.9983], ["S", 0.0981, 0.9036, 0.1292], ["Mo", 0.5979, 0.5683, 0.0644], ["S", 0.2661, 0.2357, 0.9974], ["S", 0.2674, 0.2355, 0.1268], ["Mo", 0.7643, 0.9005, 0.0655], ["S", 0.4323, 0.5705, 0.9988], ["S", 0.4306, 0.5657, 0.1304], ["Mo", 0.599, 0.0669, 0.0666], ["S", 0.2663, 0.7345, 0.9993], ["S", 0.2631, 0.734, 0.1311], ["Mo", 0.7651, 0.4011, 0.064], ["S", 0.4335, 0.0646, 0.0001], ["S", 0.4307, 0.0683, 0.1304], ["Mo", 0.9314, 0.7352, 0.0641], ["S", 0.5989, 0.4026, 0.9981], ["S", 0.5984, 0.401, 0.1291], ["Mo", 0.9322, 0.235, 0.0642], ["S", 0.5963, 0.8996, 0.0017], ["S", 0.5985, 0.9, 0.1322], ["O", 0.101, 0.4201, 0.7384], ["La", 0.9748, 0.5905, 0.3242], ["O", 0.8234, 0.2493, 0.6719], ["O", 0.6051, 0.2419, 0.2696], ["O", 0.6731, 0.7611, 0.8083], ["Nb", 0.4351, 0.6599, 0.5842], ["La", 0.8997, 0.9717, 0.8286], ["O", 0.1443, 0.1953, 0.2432], ["O", 0.8698, 0.3532, 0.3052], ["Nb", 0.4902, 0.9751, 0.617], ["La", 0.3025, 0.8962, 0.3711], ["O", 0.3703, 0.7314, 0.4014], ["O", 0.2497, 0.1696, 0.74], ["O", 0.8015, 0.4988, 0.3983], ["Nb", 0.8909, 0.1641, 0.4654], ["O", 0.2568, 0.0281, 0.4406], ["O", 0.7231, 0.4602, 0.6213], ["O", 0.0771, 0.6444, 0.8095], ["O", 0.5103, 0.2415, 0.688], ["La", 0.0334, 0.2131, 0.6889], ["O", 0.0642, 0.7453, 0.235], ["O", 0.1372, 0.0173, 0.8355], ["La", 0.672, 0.2554, 0.3685], ["O", 0.2733, 0.8892, 0.8878], ["O", 0.2747, 0.5038, 0.8454], ["O", 0.5845, 0.1596, 0.5918], ["O", 0.0448, 0.2148, 0.8399], ["O", 0.0608, 0.8246, 0.357], ["La", 0.215, 0.669, 0.7256], ["O", 0.4966, 0.7631, 0.8901], ["La", 0.2834, 0.2511, 0.3938], ["O", 0.9352, 0.7665, 0.8555], ["O", 0.7707, 0.4345, 0.735], ["O", 0.3059, 0.965, 0.6563], ["La", 0.8317, 0.3207, 0.5743], ["O", 0.9882, 0.187, 0.583], ["O", 0.2391, 0.8959, 0.7639], ["La", 0.565, 0.8574, 0.4542], ["O", 0.0987, 0.2167, 0.4781], ["O", 0.8339, 0.9607, 0.4756], ["O", 0.5079, 0.4865, 0.8295], ["La", 0.2066, 0.5168, 0.4609], ["O", 0.7572, 0.2019, 0.7877], ["O", 0.8348, 0.9569, 0.28], ["O", 0.3913, 0.4875, 0.4281], ["O", 0.5138, 0.3015, 0.4188], ["O", 0.0263, 0.6249, 0.6661], ["La", 0.9765, 0.2189, 0.3131], ["La", 0.6533, 0.818, 0.7105], ["Nb", 0.3479, 0.0795, 0.723], ["O", 0.5711, 0.6401, 0.6345], ["Nb", 0.1365, 0.8405, 0.8366], ["O", 0.876, 0.6991, 0.4875], ["La", 0.6137, 0.5379, 0.4441], ["O", 0.3736, 0.7055, 0.5175], ["O", 0.9081, 0.7574, 0.6203], ["O", 0.2351, 0.6981, 0.2983], ["O", 0.5931, 0.6788, 0.523], ["O", 0.152, 0.3958, 0.3636], ["O", 0.7651, 0.3768, 0.8714], ["O", 0.8148, 0.6862, 0.2858], ["O", 0.4322, 0.6924, 0.7585], ["Nb", 0.4627, 0.6337, 0.8291], ["Nb", 0.7104, 0.7706, 0.2995], ["O", 0.8739, 0.0048, 0.7317], ["O", 0.9521, 0.3618, 0.4771], ["O", 0.3522, 0.2601, 0.5355], ["O", 0.3678, 0.9343, 0.5526], ["O", 0.3106, 0.4709, 0.5866], ["O", 0.3004, 0.0754, 0.3056], ["Nb", 0.1516, 0.1755, 0.5567], ["O", 0.4112, 0.1918, 0.8935], ["O", 0.5616, 0.0194, 0.6951], ["O", 0.3522, 0.7396, 0.6348], ["O", 0.6074, 0.8958, 0.5981], ["La", 0.2761, 0.2656, 0.835], ["La", 0.4691, 0.3775, 0.6192], ["O", 0.4914, 0.1363, 0.7808], ["La", 0.4764, 0.1446, 0.4948], ["O", 0.7302, 0.1205, 0.5065], ["O", 0.0731, 0.6243, 0.4258], ["O", 0.5492, 0.6965, 0.2587], ["La", 0.0053, 0.3955, 0.8254], ["O", 0.7306, 0.0213, 0.8858], ["La", 0.3674, 0.5823, 0.3307], ["La", 0.0586, 0.9461, 0.2799], ["O", 0.4123, 0.3939, 0.3146], ["O", 0.7279, 0.3971, 0.5025], ["O", 0.0113, 0.5727, 0.5428], ["La", 0.5779, 0.1216, 0.8627], ["Nb", 0.686, 0.2321, 0.7219], ["La", 0.0176, 0.9225, 0.4357], ["La", 0.7973, 0.8412, 0.5627], ["La", 0.4091, 0.2615, 0.2496], ["O", 0.2163, 0.2081, 0.6318], ["Nb", 0.9086, 0.5465, 0.4726], ["La", 0.7525, 0.5747, 0.8121], ["O", 0.7832, 0.6818, 0.7239], ["O", 0.0743, 0.9826, 0.5466], ["O", 0.522, 0.0341, 0.4165], ["La", 0.134, 0.796, 0.5847], ["Nb", 0.8441, 0.5998, 0.6694], ["O", 0.6443, 0.7367, 0.3753], ["O", 0.8206, 0.1453, 0.394], ["O", 0.0526, 0.0783, 0.3622], ["H", 0.1079, 0.1991, 0.2069], ["H", 0.7039, 0.2827, 0.2595], ["H", 0.9766, 0.7001, 0.2148], ["H", 0.2158, 0.72, 0.2612], ["H", 0.5912, 0.8472, 0.8907], ["H", 0.3378, 0.0945, 0.8996], ["H", 0.7733, 0.412, 0.9091], ["H", 0.7834, 0.0657, 0.9194]]}, "definitions": "The barrier for holes is the channel's valence edge less the insulator's, and that for electrons is the insulator's conduction edge less the channel's. By our own rule, the glass's valence edge passes over one filled level for every 20 anions, which in oxides usually puts it 0.2 to 0.7 eV under the highest, and with nitrogen can put it further. Its conduction edge passes over up to as many empty levels that are spread over fewer than ten atoms.", "run_times": ["r²SCAN and HSE06 on the channel in our DFT code, 2 runs (3 to 12 atoms): 8 to 30 s each on 16 vCPUs (AMD EPYC, Intel Xeon).", "melt, quench and vibrations of the glass with PET-MAD, 6 runs (95 atoms): 1,487 to 1,831 s each on 4 vCPUs (AMD EPYC, Intel Xeon).", "r²SCAN relaxation of the glass in our DFT code, 6 runs (95 atoms): 283 to 873 s each on 16 vCPUs (AMD EPYC, Intel Xeon).", "levels of the glass in our DFT code, once with HSE06 and twice with dielectric-dependent PBE0, 6 runs (95 atoms): 254 to 528 s each on 16 vCPUs (AMD EPYC, Intel Xeon).", "melt and quench of the film with PET-MAD, 16 runs (113 atoms): 694 to 1,954 s each on 4 vCPUs (AMD EPYC, Intel Xeon).", "relaxation of the sheet on the film with PET-MAD and D3, 16 runs (149 atoms): 241 to 1,990 s each on 4 vCPUs (AMD EPYC, Intel Xeon).", "r²SCAN+rVV10 relaxation of the stack in our DFT code, 16 runs (149 atoms): 72 to 165 s each on 16 vCPUs (AMD EPYC)."]}